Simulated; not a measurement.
{"formula": "PtRh3Te8", "space_group": "C2/m", "property": "one free layer's structure and bands, and the energy to peel it off the crystal", "method": {"name": "r²SCAN+rVV10", "program": "dft", "known_error": "In our tests its exfoliation energies lay within the wide scatter of measurements for three crystals and 35% under the one measurement for a fourth, and of gapless layers only graphene has been compared, whose work function it put 0.3 eV too low."}, "notes": ["Energies are for each Å² that the layer has in the crystal.", "The layer's values leave out spin–orbit coupling.", "The shortest contact between the crystal's layers is Te–Te.", "The layer was relaxed with about 14 Å of vacuum between its images, keeping its symmetry, and wasn't tested for distortions or unstable vibrations. Its cell is converged to about 0.3% by its stress, with any steps made between relaxations in fixed cells.", "The space group and the ground state are the bulk crystal's, as are the sizes of the errors in the later notes, though their warnings about the method hold for the layer too."], "structure": {"free_layer": {"layer_group_in_its_standard_setting": "p-3m1", "cell": {"a": 7.572, "b": 7.572, "gamma": 120.0}, "columns": ["element", "x", "y", "height_Å"], "atoms": [["Pt", 0.0, 0.0, 0.0], ["Rh", 0.0, 0.5, 0.0], ["Rh", 0.5, 0.0, 0.0], ["Rh", 0.5, 0.5, 0.0], ["Te", 0.6667, 0.3333, -1.506], ["Te", 0.1683, 0.3365, -1.504], ["Te", 0.1683, 0.8317, -1.504], ["Te", 0.6635, 0.8317, -1.504], ["Te", 0.3365, 0.1683, 1.504], ["Te", 0.8317, 0.1683, 1.504], ["Te", 0.8317, 0.6635, 1.504], ["Te", 0.3333, 0.6667, 1.506]], "relaxed_in": "r²SCAN+rVV10"}, "bulk_crystal": {"cell": {"a": 10.689, "b": 7.932, "c": 8.68, "beta": 127.73}, "sites": [["Pt", "2a", 0, 0, 0], ["Rh", "2b", 0, 0.5, 0], ["Rh", "4f", 0.25, 0.25, 0.5], ["Te", "4i", 0.0433, 0, 0.3396], ["Te", "4i", 0.4594, 0, 0.665], ["Te", "8j", 0.2105, 0.2535, 0.1677]], "relaxed_in": "r²SCAN+rVV10", "starting_structure": "a calculated one from the Alexandria database"}}, "values": {"exfoliation_energy_meV_per_Å2": 43.3, "exfoliation_energy_meV_per_atom": 197, "layer_band_gap_eV": 0.0, "layer_states_at_fermi_level_per_eV_per_atom": 0.49, "layer_work_function_eV": 5.18, "layer_magnetic_order": "none", "layer_thickness_between_outermost_nuclei_Å": 3.01, "layer_strain_when_freed_percent": -4.5, "layer_spacing_in_the_crystal_Å": 5.34, "shortest_contact_between_layers_Å": 3.43}, "ground_state": {"method": "r²SCAN+rVV10", "program": "dft", "energy_above_hull_meV_per_atom": 18, "magnetic_order": "none"}, "run_times": {"this_property": ["r²SCAN+rVV10 single point, 14 runs (12 atoms): from 10 s (49 k-points, cell with vacuum) to 64 s (637 k-points) on 16 vCPUs, summing to 8.2 min.", "r²SCAN+rVV10 single point (12 atoms, 64 k-points, cell with vacuum): 32 s on 4 vCPUs (Intel Xeon).", "r²SCAN+rVV10 relaxation in a fixed cell, 6 runs (12 atoms, 49 k-points, cell with vacuum): from 8 s (4 steps) to 42 s (spin-polarised, 5 steps) on 16 vCPUs, summing to 2.5 min.", "r²SCAN+rVV10 single point with band energies (12 atoms, 64 k-points, bands at 50 k-points, cell with vacuum): 22 s on 16 vCPUs (AMD EPYC).", "Together these used 3.0 vCPU-hours."]}}